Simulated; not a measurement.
{"formula": "YMgZn3", "space_group": "Cmcm", "property": "plasma frequency and Fermi velocity", "method": {"name": "r²SCAN", "program": "The DFT code and BoltzTraP2 26.3.1", "known_error": "In our tests on 28 metals, its plasma frequencies missed the measured ones by 13% in the median and were mostly too high, most of all in the magnets Fe and FeSn, at 1.7 and 2.6 times the measured."}, "notes": ["BoltzTraP2 interpolated the bands from 1480 irreducible k-points. The sums over the Fermi surface are at 300 K, without spin–orbit coupling. The plasma frequency is Drude's, unscreened. All electrons are taken to have one mean free path λ, which isn't calculated. Correlations that make electrons heavier are left out."], "values": {"plasma_frequency_eV": 4.43, "rms_fermi_velocity_1e5_m_per_s": 5.68, "resistivity_times_mean_free_path_1e-16_ohm_m2": 15.3, "lowest_plasma_frequency_eV": 2.32, "highest_plasma_frequency_eV": 5.83, "resistivity_times_mean_free_path_along_best_axis_1e-16_ohm_m2": 9.46, "resistivity_times_mean_free_path_along_worst_axis_1e-16_ohm_m2": 47.3}, "structure": {"cell": {"a": 3.47, "b": 25.329, "c": 4.395}, "sites": [["Y", "4c", 0, 0.076, 0.25], ["Mg", "4c", 0, 0.7869, 0.25], ["Zn", "4c", 0, 0.3748, 0.25], ["Zn", "4c", 0, 0.4753, 0.25], ["Zn", "4c", 0, 0.6761, 0.25]], "relaxed_in": "r²SCAN", "starting_structure": "a calculated one from the Alexandria database"}, "ground_state": {"method": "r²SCAN", "program": "dft", "energy_above_hull_meV_per_atom": 44, "magnetic_order": "none"}, "notes_on_the_results": {"notes": ["The plasma frequency is 5.83 eV along a, 4.40 along c and 2.32 along b, with a root mean square of 4.43. On their own k-mesh, these sums have 0.45 states per eV and atom at the Fermi level.", "The resistivity times λ is 9.46 × 10⁻¹⁶ Ω m² along a, 14.5 along c and 47.3 along b, with a harmonic mean of 15.3."]}, "run_times": {"this_property": ["r²SCAN single point with band energies, 8 runs (10 atoms, 405 k-points): from 10 s (bands at 96 k-points) to 20 s (bands at 740 k-points) on 16 vCPUs (AMD EPYC), summing to 2.1 min.", "BoltzTraP2, band interpolation and Boltzmann transport, 4 runs (10 atoms, 10 bands): from 5 s (96 irreducible k-points) to 15 s (1,480 irreducible k-points) on 4 vCPUs (AMD EPYC), summing to 34 s.", "Together these used 37 vCPU-minutes."]}}